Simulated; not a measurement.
{"formula": "BaPd6In4", "space_group": "P-6m2", "property": "plasma frequency and Fermi velocity", "method": {"name": "r²SCAN", "program": "Our DFT code and BoltzTraP2 26.3.1", "known_error": "In our tests on 28 metals, its plasma frequencies missed the measured ones by 13% in the median and were mostly too high, most of all in the magnets Fe and FeSn, at 1.7 and 2.6 times the measured."}, "notes": ["BoltzTraP2 interpolated the bands from 528 irreducible k-points. The sums over the Fermi surface are at 300 K, without spin–orbit coupling. The plasma frequency is Drude's, unscreened. All electrons are taken to have one mean free path λ, which isn't calculated. Correlations that make electrons heavier are left out."], "values": {"plasma_frequency_eV": 3.73, "rms_fermi_velocity_1e5_m_per_s": 5.14, "resistivity_times_mean_free_path_1e-16_ohm_m2": 19.8, "lowest_plasma_frequency_eV": 3.7, "highest_plasma_frequency_eV": 3.75, "resistivity_times_mean_free_path_along_best_axis_1e-16_ohm_m2": 17.9, "resistivity_times_mean_free_path_along_worst_axis_1e-16_ohm_m2": 20.9}, "structure": {"cell": {"a": 7.733, "c": 4.269}, "sites": [["Ba", "1a", 0, 0, 0], ["Pd", "3j", 0.5351, 0.4649, 0], ["Pd", "3k", 0.2064, 0.7936, 0.5], ["In", "1c", "1/3", "2/3", 0], ["In", "3k", 0.7995, 0.2005, 0.5]], "relaxed_in": "r²SCAN", "starting_structure": "a calculated one from the Alexandria database"}, "ground_state": {"method": "r²SCAN", "program": "our DFT code", "energy_above_hull_meV_per_atom": 76, "magnetic_order": "none"}, "repeats": [{"of": "a sum over the Fermi surface", "report": ["Fermi surface at 300 K, on the structure that our DFT code relaxed, by BoltzTraP2 on VASP's bands in r²SCAN without spin–orbit coupling.", "The plasma frequency is 3.74 eV in the ab plane and 3.70 along c, with a root mean square of 3.73. The root-mean-square velocity is 5.14 × 10⁵ m/s. On its own k-mesh and at 300 K, this sum has 0.41 states per eV and atom at the Fermi level.", "With one mean free path for all electrons, the resistivity times that path is 20.9 × 10⁻¹⁶ Ω m² in the ab plane and 17.9 along c, with a harmonic mean of 19.8.", "Each run chooses its own uniform k-mesh, which here has 8,670 points, so part of any difference from another run may be the mesh's."], "run_times": {"this_calculation": ["BoltzTraP2, band interpolation and Boltzmann transport, 4 runs (11 atoms): from 5 s (5 bands, 42 irreducible k-points) to 7 s (6 bands, 528 irreducible k-points) on 4 vCPUs (AMD EPYC), summing to 24 s."]}}], "notes_on_the_results": {"notes": ["The plasma frequency is 3.75 eV in the ab plane and 3.70 along c, with a root mean square of 3.73. On their own k-mesh, these sums have 0.40 states per eV and atom at the Fermi level.", "The resistivity times λ is 20.9 × 10⁻¹⁶ Ω m² in the ab plane and 17.9 along c, with a harmonic mean of 19.8."]}, "run_times": {"this_property": ["Our DFT code, r²SCAN single point with band energies (11 atoms, 225 k-points, bands at 42 k-points): 28 s on 4 vCPUs (Intel Xeon).", "Our DFT code, r²SCAN single point with band energies, 6 runs (11 atoms, 225 k-points): from 14 s (bands at 96 k-points) to 39 s (bands at 320 k-points) on 16 vCPUs, summing to 2.6 min.", "BoltzTraP2, band interpolation and Boltzmann transport, 4 runs (11 atoms): from 6 s (5 bands, 42 irreducible k-points) to 9 s (6 bands, 528 irreducible k-points) on 4 vCPUs (AMD EPYC), summing to 29 s.", "Together these used 46 vCPU-minutes."]}}